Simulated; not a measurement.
{"material": "amorphous Si₉₅B₅ oxynitride with 20% N", "nominal_atomic_percent": {"B": 1.79, "N": 12.85, "O": 51.38, "Si": 33.98}, "how_its_cells_were_made": "The learned potential PET-MAD-S 1.6 cooled 6 melts of about 99 atoms (starting temperature 4200 to 4500 K) at 120 K/ps, with its pressure corrected to DFT's, to 45% of their starting temperature, and then to 300 K in a few ps. VASP, in r²SCAN+rVV10 without spin, then relaxed each glass's atoms and volume at 0 K. Springs kept the hot anions from pairing. So fast a quench leaves more disorder than a real glass has, and the composition may really crystallise or unmix.", "cell": "Number 2 of 6. One cell's values scatter about the glass's.", "atoms_in_the_cell": {"B": 1, "N": 13, "O": 52, "Si": 35}, "structure": {"method": "A learned potential's quench, last relaxed in r²SCAN+rVV10 by our DFT code.", "cubic_cell_side_angstrom": 11.399, "positions_angstrom": {"B": [[8.32, 2.48, 7.83]], "N": [[3.97, 6.77, 6.12], [9.17, 1.44, 7.33], [3.59, 4.11, 2.06], [7.57, 5.39, 7.96], [8.31, 8.09, 9.03], [8.4, 0.28, 9.74], [2.94, 8.81, 6.96], [1.15, 8.99, 8.97], [2.38, 11.13, 3.11], [7.96, 2.94, 9.08], [3.87, 2.11, 3.49], [6.24, 9.4, 8.88], [11.37, 3.89, 1.39]], "O": [[9.79, 11.05, 3.3], [3.74, 1.97, 9.94], [0.61, 5.44, 9.06], [2.99, 6.63, 8.82], [10.4, 8.86, 10.67], [5.97, 4.83, 5.78], [7.78, 3.08, 6.57], [8.79, 3.02, 2.0], [6.54, 6.17, 1.65], [0.27, 10.95, 1.41], [5.43, 3.87, 8.96], [6.28, 7.36, 10.76], [10.83, 5.16, 3.88], [1.58, 5.79, 2.33], [2.66, 0.2, 0.22], [2.94, 8.55, 4.22], [5.28, 9.1, 5.21], [5.04, 11.04, 3.44], [9.76, 2.36, 11.04], [10.08, 6.68, 7.69], [2.32, 11.39, 7.73], [2.42, 5.45, 11.18], [6.22, 3.07, 2.35], [3.58, 0.37, 5.51], [7.71, 7.79, 6.7], [4.96, 0.05, 7.78], [10.41, 10.53, 8.42], [5.59, 8.53, 2.6], [7.57, 0.71, 2.27], [7.22, 2.1, 0.09], [7.85, 9.33, 11.38], [7.24, 4.97, 10.71], [11.03, 4.61, 6.57], [9.84, 8.97, 1.76], [5.19, 11.31, 10.53], [1.26, 6.6, 6.83], [0.4, 9.3, 3.52], [1.39, 3.53, 3.69], [3.81, 2.3, 7.37], [8.17, 10.4, 7.22], [8.1, 0.96, 4.79], [7.39, 9.99, 3.84], [8.74, 6.94, 0.36], [2.79, 4.09, 8.93], [5.16, 6.27, 3.82], [2.19, 9.22, 1.62], [3.54, 4.43, 4.88], [4.66, 1.68, 0.94], [3.59, 9.81, 9.34], [9.89, 2.91, 4.98], [3.94, 6.74, 1.5], [8.68, 5.2, 5.43]], "Si": [[3.63, 0.71, 7.08], [2.74, 7.13, 7.3], [0.52, 4.6, 2.78], [11.09, 9.44, 9.36], [8.34, 1.78, 10.35], [2.38, 9.8, 8.24], [1.93, 10.85, 1.44], [6.98, 4.34, 9.24], [4.64, 2.76, 2.1], [8.48, 6.87, 7.89], [5.81, 9.65, 3.75], [10.17, 4.52, 5.19], [9.22, 8.52, 0.34], [3.7, 0.48, 3.89], [4.64, 5.57, 5.17], [5.01, 10.51, 9.11], [7.09, 8.61, 10.12], [8.22, 11.34, 3.53], [2.88, 5.53, 1.35], [7.4, 2.2, 1.68], [7.5, 9.05, 7.76], [8.87, 1.95, 5.75], [2.01, 9.41, 3.26], [2.99, 3.56, 3.64], [3.85, 8.42, 5.59], [10.78, 10.06, 2.48], [0.06, 5.83, 7.57], [2.18, 5.43, 9.58], [4.05, 0.9, 11.09], [10.06, 3.12, 1.01], [7.22, 6.33, 0.2], [5.29, 6.94, 2.37], [7.44, 4.76, 6.37], [9.01, 11.37, 8.27], [4.0, 3.07, 8.79]]}}, "density": {"method": "The volume that VASP's r²SCAN+rVV10 gave after the learned potential's quench.", "known_error": "It was 4% from the measured density (root mean square) in 45 oxide glasses and dense films.", "g_per_cm3": 2.25}, "thermal_conductivity": {"method": "Calculated by the harmonic theory of Allen and Feldman, in r²SCAN+rVV10 without spin, by our plane-wave PAW DFT code. That relaxed the cell's atoms again at its volume, to 0.003 eV/Å, and found its force constants by perturbation theory, at 500 eV and Γ. They were interpolated to 4×4×4 wavevectors, with the long-ranged forces of the Born charges. A mode's diffusivity sums its couplings to the others by the heat flux, and we gave that sum's delta function a Gaussian's standard deviation of 1.6 meV, which is four spacings of the lower half of the modes. The modes have Bose–Einstein statistics, and the structure is frozen at every temperature. Anharmonicity, the long free paths of sound waves, any electrons' heat and a film's interfaces are left out.", "known_error": "It usually reads low, and it failed its check on films. For about 55 bulk oxide glasses at room temperature, it gave a median 0.8 of the measured value, and 0.65 to 1.1 for eight in ten. About a quarter of those were measured as diffusivities, which we multiplied by our own heat capacities. For 19 oxide and nitride films the median was 0.8 too, but that range was 0.5 to 1.6, and it predicted the changes between one laboratory's films no better than assuming none. In–Zn and In–Ga–Zn oxides read 0.45 to 0.75, and no oxide of Hf or Zr could be checked. Other temperatures are nearly unchecked, and the cold values can be much lower still, as Si₃N₄'s was at 100 K.", "at_300_k_w_per_m_k": 0.915, "along_x_y_and_z_at_300_k_w_per_m_k": [0.938, 0.871, 0.935], "by_temperature_w_per_m_k": {"100 K": 0.432, "150 K": 0.615, "200 K": 0.746, "250 K": 0.842, "300 K": 0.915, "400 K": 1.02, "500 K": 1.08, "600 K": 1.12}}, "dielectric_response": {"method": "Perturbation theory in r²SCAN+rVV10 by our DFT code, on a shifted 2×2×2 mesh, with the ions' part from the harmonic modes at Γ. One soft mode can dominate that part in a cell.", "known_error": "These weren't themselves checked against measurements. In 356 oxide cells both constants were a median 2% above those of a method in VASP, whose static constant erred by about 25% against measured oxides. That one was 1.6 to 1.8 times too high for five of nine films with much La or Zr, and only 0.4 to 0.6 of the four highest measured constants, those of Nb₂O₅, SrTa₂O₆, LaLuO₃ and a bismuth borate.", "electronic_dielectric_constant": 2.37, "static_dielectric_constant": 4.16, "mean_born_charges_e": {"B": 1.66, "N": -1.91, "O": -1.66, "Si": 3.13}}, "run_times": ["r²SCAN+rVV10 relaxation, perturbation theory with a field and Allen–Feldman sums in our DFT code (101 atoms): 446 s on 16 vCPUs (AMD EPYC)."]}